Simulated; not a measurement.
{"formula": "FeNi14Zn", "space_group": "Amm2", "property": "magnetic ground state among collinear orders", "method": {"name": "r²SCAN", "program": "dft", "known_error": "On metals of V to Ni other than oxides and halides in our tests, it told rightly whether a magnet has a net moment or is an antiferromagnet in 82 of 96, made strong magnets' net moments 14% too large on average, and gave moments to 13 of 22 that have no magnetic order. Its competing phases and elements may have used any of our builds. Put on one zero, their energies agreed within 0.13 meV per atom in nine of ten, but about one magnetic run in fifty ended in another state."}, "notes": ["The moments are spins alone, and a site's is that within a sphere whose radius is about 0.4 of its atom's shortest bond.", "A label such as Ni1 counts that element's sites, in the structure's order.", "Moments that are too large can reverse the polarisation's sign, as they do in iron.", "r²SCAN puts the magnetic metals Cr, Fe and Co too low in energy beside many of their compounds, so one that has been made can seem unstable, most of all where that element is among its competing phases.", "In our tests r²SCAN made most magnetic metals' net moments too large, a few by over half. A weak moment can be several times too large, and even a large one may not be real."], "caution": "Some of these results are doubtful; see the notes after them.", "structure": {"cell": {"a": 8.089, "b": 4.978, "c": 8.536}, "sites": [["Fe", "2a", 0, 0, 0], ["Ni", "2b", 0.5, 0, 0.1638], ["Ni", "2b", 0.5, 0, 0.6637], ["Ni", "4c", 0.2499, 0, 0.8323], ["Ni", "4c", 0.2516, 0, 0.3312], ["Ni", "4d", 0, 0.2487, 0.7493], ["Ni", "4e", 0.5, 0.2501, 0.9126], ["Ni", "8f", 0.2514, 0.2485, 0.0818], ["Zn", "2a", 0, 0, 0.4995]], "relaxed_in": "r²SCAN", "starting_structure": "a calculated one from the Alexandria database"}, "values": {"magnetic_order": "ferromagnetic", "kind_of_order_is_decided_in_this_method": true, "net_moment_μB_per_formula_unit": 12.47, "magnetisation_T": 0.85, "site_moments_μB": {"Fe": 3.07, "Ni1": 0.8, "Ni2": 0.77, "Ni3": 0.79, "Ni4": 0.73, "Ni5": 0.67, "Ni6": 0.78, "Ni7": 0.74, "Zn": -0.04}, "spin_polarisation_at_fermi_level_percent": -70, "list_of_orders": [{"order": "parallel spins", "energy_meV_per_magnetic_atom": 0}, {"order": "spins opposed in none of the Fe–Fe pairs at 4.94 Å and half at 8.10 Å", "energy_meV_per_magnetic_atom": 12.3}, {"order": "spins opposed in none of the Fe–Fe pairs at 4.94 Å and all at 8.10 Å", "energy_meV_per_magnetic_atom": 25}, {"order": "spins opposed in half of the Fe–Fe pairs at 4.94 Å and none at 8.10 Å", "energy_meV_per_magnetic_atom": 52}, {"order": "spins opposed in all of the Fe–Fe pairs at 4.94 Å and none at 8.10 Å", "energy_meV_per_magnetic_atom": 58}]}, "ground_state": {"method": "r²SCAN", "program": "dft", "energy_above_hull_meV_per_atom": 50}, "notes_on_the_results": {"notes": ["By their coarse meshes of k-points, the list's energies can be several meV off.", "The polarisation is averaged over about 0.1 eV, and is negative since it favours the minority spin.", "This is the lowest state found from nine collinear starts. The list's distances and energies, per Fe or Ni atom, are from rougher runs with fewer k-points, on the structure relaxed from parallel spins. With the two compared states relaxed and with the full k-points, the best other state of short period (spins opposed in none of the pairs at 4.94 Å and all at 8.10 Å) lies 24 meV per Fe or Ni atom higher. An order that turns over less often, as with two layers up and two down, or unevenly, as with one spin in four, lies closer to parallel spins, at +11.7 meV per Fe or Ni atom with the full k-points, but isn't counted as the best other state. The list leaves out further states, from +55 up."]}}